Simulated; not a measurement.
{"film": "amorphous In–Ga–Zn oxide (In:Ga:Zn = 2:1:3)", "defect": "an oxygen vacancy", "method": "Plane-wave PAW DFT in VASP 6.6.1, with the potentials In_d, Ga_d_GW, Zn, O and H, at 450 eV, in a periodic amorphous cell of about 72 metal atoms, made self-consistent at the one k-point (¼, ¼, ¼). Each run begins with a rough one in PBEsol, which in a charged cell gives a BRMIX warning, as it starts from neutral atoms. Every run is a single point at a structure that r²SCAN relaxed in our DFT code, in a cell that a learned potential had quenched. A defect's structure is a minimum from a search about one site. It needn't be the lowest there, nor its charge the stable one. The cell has one defect for about 100 O, and a uniform background cancels any charge. Its O are matched to the perfect film's by the least movement, which also names any vacant site, and a distance from the defect is from the nearest of that site and its H. r²SCAN and LAK are meta-GGAs, and HSE06 is a screened hybrid. A shift is a core electron's binding energy, as XPS sees it, less its element's mean in the perfect cell. An initial-state shift has no hole, and is that of the depth of r²SCAN's 1s level, for the metals too. A shift with the hole comes from the cost in total energy of taking an electron from one atom's O 1s, In 3d, Ga 2p or Zn 2p shell and out of the cell, while the valence electrons relax, without spin, and the atoms and the other core electrons are held. That cost less the 1s level's depth is set against its mean over eight O, or two atoms of that metal, drawn at random from the perfect cell, and the difference is added to the initial-state shift. A defect's cell is aligned with the perfect one on the levels of the half of the atoms that lie furthest from the defect. The atoms described are any hydroxyl's O, the nearest metal to any H on metal and, where electrons are trapped, the nearby metal or pair of metals whose spheres gain most s electrons in r²SCAN. Beside an H, those must also match the metals that hold the electrons in our DFT code. If that leaves no O or no metal, the most changed one is added, which is that within 4 Å whose 1s level the defect moves most, up or down. In, Ga and Zn count as bonded to O within 2.65, 2.35 and 2.5 Å, and to H within 2.45, 2.2 and 2.25, and H to O within 1.3.", "film's_making": "The film is modelled by 7 cubic, periodic and stoichiometric cells of 162 atoms, with no surface and no hydrogen of their own. A learned potential cooled each from a melt, at 10 K/ps from 1,900 to 700 K, at no pressure. 3 more of this film's cells were dropped for beginning to crystallise. r²SCAN relaxed the cells to zero pressure, though a cube keeps a shear stress of about 1 GPa, and aged them: it put a vacancy (neutral, and +2) or a proton at each O, or a hydride beside each metal atom, relaxed, undid that and relaxed again, and kept any form that was over 0.04 eV lower with no O–O or metal–metal bond. A wider search can still find lower ones. A sputtered or ALD film isn't made so, and its structure may differ.", "known_errors": "An initial-state shift can have the wrong sign beside a defect: in our first 450 or so defects, r²SCAN's hole added 0.4 to 1.0 eV at a hydroxyl, and took 0.3 to 1.0 eV from a metal with trapped electrons, 0.2 ± 0.1 from a hydride's metal and 0.1 ± 0.2 from an O beside a vacancy. Beside a charged defect that was alone, with no free carriers, the shifts would be roughly 0.2 eV higher for each positive charge and lower for each negative one, which can be 100% of them, and that isn't added. The few drawn atoms leave the zero of the shifts with a hole unsure by about 0.04 eV, or 8% of a shift of 0.5 eV. In five defects' cells, a cutoff of 600 eV or four k-points moved r²SCAN's shifts by at most 0.01 eV, or 2% of their mean size. Between gases, such shifts were within about 5% of those of PySCF with all electrons, though each metal had only two or three gases. No larger cell was tried, and no second code has repeated a film.", "lab_check": "Against hydroxyls' measured O 1s shifts in eight crystalline hydroxides and oxyhydroxides, r²SCAN's were 14% (0.16 eV) off on average, mostly too small, which passes our bar of 25%. LAK's and HSE06's were 12% off. In amorphous InGaZnO₄, ZnGa₂O₄ and ZnAl₂O₄, seven separations of O 1s from a metal's line, less the same in that metal's own oxide, were 92% (0.23 eV) off in r²SCAN, which misses that bar, though the sources themselves scatter by 0.1 to 0.3 eV. The shifts of metal–metal bonds in GaSe and InSe had the right sign and were 33% too small, but are too few for a test. No shift at a vacancy or a hydride was checked.", "series": "XPS shifts: oxygen vacancies in amorphous In–Ga–Zn oxide (In:Ga:Zn = 2:1:3)", "cell": {"name": "cell 6, site 136", "atoms_with_no_defect": "In24 Ga12 Zn36 O90", "side_Å": 12.56, "film's_density_g/cm³": 6.06}, "charge": "0", "metals_about_the_vacant_site_in_the_perfect_film": "InZn3", "atoms_within_4_Å_of_the_defect_or_described_below,_by_their_numbers_in_this_cell,_xyz_in_Å": "the vacant site: 0.00 0.00 0.00; In 14: 1.01 0.08 1.02; Zn 64: -1.10 1.60 -0.06; Zn 48: -0.89 -1.81 -0.25; Zn 67: 0.47 0.22 -2.10; O 132: -0.91 -1.22 -2.24; O 154: 0.29 1.62 2.45; O 83: 2.31 -0.65 -1.78; O 107: 2.01 -1.82 1.26; O 127: 2.86 1.11 0.73; O 155: -2.68 1.37 0.94; Zn 37: 2.08 -2.30 -0.63; O 82: 1.40 1.98 -2.09; O 109: -1.63 1.95 -1.95; O 143: -0.12 -0.98 3.05; O 148: 0.40 -3.19 -0.92; O 144: -0.52 3.51 0.26; O 90: -2.94 -2.03 -0.19; O 96: -1.09 -3.21 1.31; Zn 45: -3.62 -0.32 0.66; In 22: 3.26 1.36 -1.28; Ga 33: -0.43 0.65 3.87; Zn 59: -0.37 3.50 -1.80; In 0: -1.99 0.39 -3.44", "atoms": [{"line": "O 1s of atom 127", "is": "the most changed O within 4 Å", "neighbours_(and_how_many_O_each_metal_has)": "Zn at 1.91 Å (4 O), In at 2.06 Å (5 O), In at 2.14 Å (4 O)", "from_the_defect_Å": 3.15, "in_the_perfect_film": "Zn at 1.97 Å (4 O), In at 2.10 Å (5 O), In at 2.13 Å (6 O), Zn at 2.19 Å (5 O)", "moved_from_there_Å": 0.33, "initial-state_shift_in_r²SCAN_eV": -0.21, "of_which_the_change_from_the_perfect_film_eV": -0.56, "shift_with_the_hole_eV": {"r²SCAN": -0.34, "LAK": -0.34, "HSE06": -0.36}}, {"line": "In 3d of atom 14", "is": "a metal with a share of the trapped electrons", "neighbours": "O at 2.14, 2.16, 2.22 and 2.56 Å; nearest metal Zn at 2.81 Å", "from_the_defect_Å": 1.44, "in_the_perfect_film": "O at 2.08, 2.13, 2.14, 2.17, 2.31 and 2.50 Å; nearest metal Ga at 3.13 Å", "moved_from_there_Å": 0.69, "s_electrons_gained_in_r²SCAN": 0.15, "initial-state_shift_in_r²SCAN_eV": 0.42, "of_which_the_change_from_the_perfect_film_eV": 0.34, "shift_with_the_hole_eV": {"r²SCAN": -0.11, "LAK": -0.11, "HSE06": -0.15}}], "other_atoms_within_4_Å": {"columns": "the atom (and its neighbours), its distance from the defect in Å, its initial-state shift in r²SCAN, and the change in that from the perfect film, in eV", "rows": ["Zn 64 (3 O, was 4 O) 1.94 0.37 0.79", "Zn 48 (4 O, was 5 O) 2.04 0.46 0.68", "Zn 67 (4 O, was 5 O) 2.16 0.54 0.59", "O 132 (In3Zn2) 2.71 -0.08 0.32", "O 154 (InGa2) 2.95 0.07 -0.20", "O 83 (InGaZn2) 2.99 0.51 0.07", "O 107 (In2Zn2, was InZn2) 2.99 -0.20 0.04", "O 155 (Zn4) 3.16 -0.22 -0.07", "Zn 37 (4 O) 3.17 -0.13 0.19", "O 82 (In2Zn2) 3.20 -0.26 0.09", "O 109 (InZn3) 3.21 -0.15 0.14", "O 143 (In2Ga2) 3.21 0.60 -0.06", "O 148 (InZn3) 3.34 -0.53 0.08", "O 144 (InGaZn2) 3.55 -0.70 -0.02", "O 90 (In2Zn2) 3.58 0.24 0.09", "O 96 (InGaZn2) 3.63 0.19 0.08", "Zn 45 (4 O) 3.69 0.17 -0.30", "In 22 (5 O) 3.75 0.15 -0.07", "Ga 33 (4 O) 3.95 -0.01 -0.13", "Zn 59 (5 O) 3.95 -0.49 0.01", "In 0 (6 O) 3.99 -0.30 -0.12"]}, "initial-state_shifts_in_r²SCAN_of_the_cell's_89_O": {"mean_change_from_the_perfect_film_of_the_13_within_4_Å_eV": 0.0, "greatest_eV": {"here": 0.88, "at_the_same_sites_in_the_perfect_film": 0.96}, "number_over_+0.8_eV": {"here": 1, "at_the_same_sites_in_the_perfect_film": 1}}, "mean_seconds_for_one_hole_on_16_vCPUs,_with_the_last_two_starting_from_r²SCAN's_orbitals": {"the start in PBEsol": 240, "r²SCAN": 406, "LAK": 570, "HSE06": 2434}, "run_times": ["r²SCAN ground state, with core levels and field gradients, in VASP, 2 runs (161 to 162 atoms): 612 to 625 s each on 16 vCPUs (Intel Xeon).", "single points with a core hole in r²SCAN, then LAK, then HSE06, in VASP, 2 runs (161 atoms): 3,588 to 3,718 s each on 16 vCPUs (AMD EPYC, Intel Xeon).", "LAK ground state, with core levels and field gradients, in VASP (161 atoms): 784 s on 16 vCPUs (AMD EPYC).", "HSE06 ground state, with core levels and field gradients, in VASP (161 atoms): 3,648 s on 16 vCPUs (AMD EPYC)."]}